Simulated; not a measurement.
{"material": "amorphous Nb₀.₉Si₀.₁O₂.₄₅ on monolayer MoSe₂", "family": "amorphous insulators on monolayer channels", "design": {"channel": "MoSe2", "host": "Nb", "guest": "Si", "share": 0.1, "nitrogen": 0}, "what": "one cell of amorphous Nb₀.₉Si₀.₁O₂.₄₅", "formula": "Nb26O71Si3", "method": "Quenched from the melt with the learned potential PET-MAD, which also gave the vibrations, and relaxed with its cell in r²SCAN (our DFT code). The gap with vibrations is from one snapshot, so its difference from the gap at rest is noisy. A gap is at Γ. It passes over one filled level for every 20 anions, and up to as many empty ones that are spread over fewer than ten atoms. Our DFT code is version 0.2.0, and VASP is version 6.6.1, in our patched build r10. PET-MAD gives forces in two ways, as the gradient of its energy and by a quicker direct prediction, which needn't agree with it. This cell was quenched with the gradient, and the glasses in the method's own check against measurements with the direct forces. The optical permittivity is from r²SCAN in VASP.", "check_against_measurements": {"summary": "This method failed its check, against 20 barriers for holes by photoemission on MoS₂ and WS₂ of one or more layers. A change of insulator was 1.31 eV off (root mean square), where 0.5 was allowed and predicting no change gives 1.28. The values were 1.0 eV off, and the worst, one each of TiO₂ and ZnO, 2.5 eV. Three changes of channel on silica were 0.95 eV off, against 0.57. Six conduction edges by internal photoemission were from 0.4 eV too low to 1.4 eV too high. These figures are from before hydrogen was tethered to the anions in the melt. The channel's gap, which the barrier for electrons subtracts, is unchecked, as are the density, the permittivity and the bonds.", "properties": {}}, "caveats": ["By our own rule, a cell is partly crystallised if its cations' strongest Bragg peak is over half a perfect crystal's. Glassy ones have 0.15 to 0.4 of it, and some lie between.", "The hybrid's gaps of these glasses can miss those of real films by about 2 eV either way. Silica's is 9.9 eV against a measured 8.9 (Afanas'ev and Stesmans, 2000)."], "quench_ps": 13.8, "partly_crystallised": false, "density_g_cm3": 3.541, "optical_permittivity_zz": 3.917, "gap_ev": {"r2scan": 3.516, "hse06": 4.541, "dielectric_dependent_pbe0": 5.354, "dielectric_dependent_pbe0_with_vibrations": 4.942}, "cations": {"Nb": {"anions_around": 5.231, "median_bond_angstrom": 1.93}, "Si": {"anions_around": 4.0, "median_bond_angstrom": 1.62}}, "largest_force_left_ev_angstrom": 0.04, "structure_from_learned_potential": {"lattice_angstrom": [[12.011, 0.0, 0.0], [0.0, 12.011, 0.0], [0.0, 0.0, 12.011]], "sites_fractional": [["O", 0.4085, 0.154, 0.709], ["O", 0.0519, 0.6315, 0.8699], ["O", 0.463, 0.9774, 0.5756], ["Nb", 0.7851, 0.4404, 0.0176], ["Nb", 0.5323, 0.2449, 0.3803], ["O", 0.9315, 0.6074, 0.6817], ["O", 0.4564, 0.8656, 0.3235], ["Nb", 0.7896, 0.5174, 0.6852], ["O", 0.1289, 0.9742, 0.9588], ["O", 0.3051, 0.8722, 0.8536], ["Nb", 0.8149, 0.1384, 0.0055], ["O", 0.0527, 0.6571, 0.3452], ["O", 0.2081, 0.2022, 0.2978], ["Nb", 0.1215, 0.0837, 0.3655], ["O", 0.0512, 0.0964, 0.5151], ["O", 0.8073, 0.3888, 0.5981], ["O", 0.8124, 0.3314, 0.383], ["O", 0.9071, 0.018, 0.0617], ["O", 0.4539, 0.763, 0.707], ["O", 0.6766, 0.1187, 0.0643], ["Nb", 0.364, 0.4929, 0.4161], ["Nb", 0.3665, 0.7302, 0.8336], ["O", 0.9349, 0.2271, 0.7429], ["O", 0.2813, 0.2404, 0.5561], ["O", 0.0905, 0.0252, 0.2157], ["O", 0.7962, 0.4869, 0.8296], ["O", 0.6522, 0.5397, 0.0124], ["O", 0.627, 0.5198, 0.6809], ["Nb", 0.0602, 0.0624, 0.0648], ["O", 0.8103, 0.8202, 0.8392], ["Si", 0.7745, 0.2934, 0.5068], ["O", 0.2373, 0.5169, 0.9887], ["Nb", 0.0774, 0.5216, 0.968], ["O", 0.4491, 0.1454, 0.4487], ["Nb", 0.1674, 0.9477, 0.7972], ["Nb", 0.2287, 0.3769, 0.617], ["Nb", 0.1203, 0.5397, 0.2644], ["O", 0.6019, 0.9374, 0.7726], ["O", 0.4383, 0.6289, 0.4], ["Nb", 0.3374, 0.0903, 0.574], ["O", 0.4093, 0.4737, 0.5692], ["O", 0.2524, 0.047, 0.4438], ["Si", 0.2528, 0.2327, 0.1744], ["Nb", 0.0751, 0.2359, 0.8282], ["Nb", 0.5218, 0.6099, 0.0626], ["Nb", 0.9517, 0.1159, 0.6334], ["O", 0.762, 0.6277, 0.5486], ["O", 0.2528, 0.9943, 0.6665], ["O", 0.8934, 0.2132, 0.1419], ["O", 0.8854, 0.983, 0.6689], ["O", 0.8314, 0.1788, 0.5446], ["O", 0.5716, 0.771, 0.5105], ["O", 0.5513, 0.678, 0.1941], ["O", 0.0284, 0.4124, 0.2665], ["O", 0.0936, 0.5877, 0.1256], ["O", 0.9951, 0.1734, 0.9506], ["O", 0.3651, 0.3396, 0.9655], ["Nb", 0.7423, 0.7646, 0.4948], ["Nb", 0.5312, 0.7477, 0.3451], ["O", 0.0772, 0.3855, 0.8917], ["O", 0.4439, 0.7148, 0.9798], ["Si", 0.3177, 0.4284, 0.0495], ["O", 0.1444, 0.5245, 0.6587], ["O", 0.4461, 0.5671, 0.8254], ["O", 0.6976, 0.7643, 0.3461], ["O", 0.3788, 0.1895, 0.1602], ["O", 0.8936, 0.8157, 0.4716], ["O", 0.4663, 0.1441, 0.9457], ["O", 0.2299, 0.1991, 0.8461], ["O", 0.5813, 0.184, 0.2513], ["O", 0.7132, 0.8737, 0.6128], ["O", 0.3266, 0.379, 0.739], ["O", 0.0729, 0.0744, 0.7552], ["O", 0.4233, 0.4982, 0.1017], ["O", 0.9266, 0.5035, 0.0168], ["O", 0.2432, 0.6673, 0.7815], ["O", 0.4457, 0.3776, 0.3503], ["O", 0.9941, 0.1956, 0.3385], ["Nb", 0.0812, 0.6508, 0.7076], ["Nb", 0.5452, 0.872, 0.6417], ["O", 0.0969, 0.9088, 0.3893], ["O", 0.6399, 0.2805, 0.4922], ["O", 0.0886, 0.8288, 0.7593], ["O", 0.2712, 0.553, 0.2884], ["Nb", 0.0413, 0.7824, 0.4419], ["O", 0.4916, 0.9785, 0.1177], ["Nb", 0.4836, 0.4644, 0.7225], ["Nb", 0.7667, 0.938, 0.7726], ["O", 0.5217, 0.3357, 0.7969], ["Nb", 0.3919, 0.235, 0.8426], ["O", 0.1125, 0.7361, 0.5686], ["O", 0.7956, 0.4073, 0.1641], ["O", 0.789, 0.0642, 0.8677], ["O", 0.2505, 0.3697, 0.1534], ["Nb", 0.5127, 0.1169, 0.1013], ["O", 0.785, 0.2964, 0.9627], ["O", 0.1677, 0.1821, 0.0836], ["O", 0.2193, 0.4472, 0.4646], ["Nb", 0.9134, 0.3013, 0.2645], ["O", 0.1093, 0.3061, 0.6751]]}, "structure_after_r2scan": {"lattice_angstrom": [[11.954, 0.123, -0.443], [0.123, 12.09, 0.051], [-0.443, 0.051, 11.815]], "sites_fractional": [["O", 0.4184, 0.1614, 0.7153], ["O", 0.053, 0.6368, 0.8724], ["O", 0.4442, 0.9645, 0.5888], ["Nb", 0.7872, 0.4408, 0.0034], ["Nb", 0.5143, 0.2267, 0.3651], ["O", 0.9267, 0.6102, 0.676], ["O", 0.4138, 0.8196, 0.2952], ["Nb", 0.7791, 0.5206, 0.6755], ["O", 0.1418, 0.9708, 0.9577], ["O", 0.3136, 0.8758, 0.8395], ["Nb", 0.8182, 0.1397, 0.0038], ["O", 0.0492, 0.6607, 0.3433], ["O", 0.2061, 0.2053, 0.302], ["Nb", 0.1137, 0.089, 0.364], ["O", 0.0389, 0.0848, 0.518], ["O", 0.7925, 0.394, 0.5884], ["O", 0.8079, 0.3365, 0.3763], ["O", 0.9219, 0.0226, 0.0506], ["O", 0.4579, 0.7407, 0.7058], ["O", 0.6836, 0.1112, 0.0618], ["Nb", 0.3678, 0.4911, 0.4155], ["Nb", 0.3697, 0.7317, 0.8339], ["O", 0.9349, 0.2398, 0.7315], ["O", 0.2885, 0.2531, 0.5504], ["O", 0.0939, 0.032, 0.2136], ["O", 0.8016, 0.487, 0.8225], ["O", 0.6542, 0.5383, 0.9977], ["O", 0.6167, 0.5193, 0.6832], ["Nb", 0.077, 0.0671, 0.0557], ["O", 0.8279, 0.8305, 0.8482], ["Si", 0.7609, 0.2978, 0.4949], ["O", 0.2399, 0.5154, 0.9943], ["Nb", 0.0786, 0.5247, 0.9724], ["O", 0.4554, 0.1298, 0.4562], ["Nb", 0.1683, 0.9534, 0.7952], ["Nb", 0.2279, 0.384, 0.6078], ["Nb", 0.1236, 0.538, 0.2841], ["O", 0.6029, 0.9159, 0.778], ["O", 0.4768, 0.5965, 0.3948], ["Nb", 0.3403, 0.0973, 0.5811], ["O", 0.3921, 0.4813, 0.5785], ["O", 0.2465, 0.0523, 0.4511], ["Si", 0.2687, 0.2295, 0.1887], ["Nb", 0.0713, 0.2477, 0.8199], ["Nb", 0.5221, 0.6015, 0.0496], ["Nb", 0.9433, 0.1121, 0.6283], ["O", 0.7449, 0.635, 0.5438], ["O", 0.247, 0.0176, 0.6719], ["O", 0.8943, 0.2153, 0.1413], ["O", 0.8752, 0.9836, 0.6637], ["O", 0.8188, 0.1826, 0.5383], ["O", 0.5592, 0.7777, 0.4981], ["O", 0.5664, 0.6643, 0.1841], ["O", 0.0259, 0.4141, 0.2727], ["O", 0.0987, 0.5745, 0.1355], ["O", 0.0095, 0.1833, 0.9532], ["O", 0.3705, 0.339, 0.9753], ["Nb", 0.7355, 0.7753, 0.4905], ["Nb", 0.5245, 0.7328, 0.3301], ["O", 0.0774, 0.3906, 0.8888], ["O", 0.4387, 0.7236, 0.9879], ["Si", 0.3241, 0.4266, 0.0594], ["O", 0.1403, 0.5281, 0.6565], ["O", 0.4552, 0.5637, 0.8544], ["O", 0.6842, 0.7852, 0.3395], ["O", 0.4031, 0.1934, 0.2044], ["O", 0.8878, 0.8152, 0.4698], ["O", 0.4587, 0.1402, 0.9627], ["O", 0.233, 0.2003, 0.8437], ["O", 0.6059, 0.163, 0.2637], ["O", 0.7043, 0.8736, 0.613], ["O", 0.3268, 0.3818, 0.7438], ["O", 0.0645, 0.0801, 0.7585], ["O", 0.4336, 0.4941, 0.1105], ["O", 0.9301, 0.4993, 0.0154], ["O", 0.243, 0.6674, 0.7865], ["O", 0.4264, 0.3654, 0.3547], ["O", 0.9945, 0.2022, 0.346], ["Nb", 0.0765, 0.6526, 0.706], ["Nb", 0.5374, 0.8561, 0.6415], ["O", 0.0872, 0.9141, 0.3866], ["O", 0.6262, 0.2871, 0.471], ["O", 0.0901, 0.8357, 0.753], ["O", 0.2777, 0.5683, 0.2927], ["Nb", 0.0353, 0.7879, 0.4371], ["O", 0.5084, 0.9727, 0.1364], ["Nb", 0.4799, 0.4657, 0.739], ["Nb", 0.7657, 0.9395, 0.7737], ["O", 0.5257, 0.3397, 0.8127], ["Nb", 0.3872, 0.2364, 0.8513], ["O", 0.1111, 0.738, 0.5674], ["O", 0.797, 0.408, 0.1553], ["O", 0.7865, 0.0728, 0.8586], ["O", 0.2609, 0.3643, 0.1599], ["Nb", 0.5296, 0.1088, 0.1148], ["O", 0.7849, 0.2957, 0.9537], ["O", 0.2035, 0.1657, 0.085], ["O", 0.2077, 0.4569, 0.4484], ["Nb", 0.9086, 0.3107, 0.2625], ["O", 0.1152, 0.3097, 0.6675]]}, "run_times": ["r²SCAN and HSE06 on the channel in our DFT code, 2 runs (3 to 12 atoms): 10 to 58 s each on 16 vCPUs (AMD EPYC).", "melt and quench of the film with PET-MAD, 16 runs (126 atoms): 2,004 to 3,536 s each on 4 vCPUs (AMD EPYC).", "relaxation of the sheet on the film with PET-MAD and D3, 16 runs (162 atoms): 391 to 1,200 s each on 4 vCPUs (AMD EPYC).", "r²SCAN+rVV10 relaxation of the stack in our DFT code, 16 runs (162 atoms): 89 to 270 s each on 16 vCPUs (AMD EPYC, Intel Xeon).", "melt, quench and vibrations of the glass with PET-MAD, on its energy's gradient, 6 runs (100 atoms): 3,051 to 4,441 s each on 4 vCPUs (AMD EPYC).", "r²SCAN relaxation of the glass in our DFT code, 6 runs (100 atoms): 142 to 610 s each on 16 vCPUs (AMD EPYC, Intel Xeon).", "levels of the glass in our DFT code, once with HSE06 and twice with dielectric-dependent PBE0, 6 runs (100 atoms): 265 to 625 s each on 16 vCPUs (AMD EPYC, Intel Xeon)."]}